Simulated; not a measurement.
{"formula": "Sc3Ir2Ga3", "space_group": "P-62m", "property": "plasma frequency and Fermi velocity", "method": {"name": "r²SCAN", "program": "The DFT code and BoltzTraP2 26.3.1", "known_error": "In our tests on 28 metals, its plasma frequencies missed the measured ones by 13% in the median and were mostly too high, most of all in the magnets Fe and FeSn, at 1.7 and 2.6 times the measured."}, "notes": ["BoltzTraP2 interpolated the bands from 5187 irreducible k-points. The sums over the Fermi surface are at 300 K, without spin–orbit coupling. The plasma frequency is Drude's, unscreened. All electrons are taken to have one mean free path λ, which isn't calculated. Correlations that make electrons heavier are left out."], "structure": {"cell": {"a": 7.003, "c": 3.358}, "sites": [["Sc", "3f", 0.4098, 0, 0], ["Ir", "2d", "1/3", "2/3", 0.5], ["Ga", "3g", 0.7649, 0, 0.5]], "relaxed_in": "r²SCAN", "starting_structure": "a calculated one from the Alexandria database"}, "values": {"plasma_frequency_eV": 4.01, "rms_fermi_velocity_1e5_m_per_s": 5.03, "resistivity_times_mean_free_path_1e-16_ohm_m2": 16.4, "lowest_plasma_frequency_eV": 3.38, "highest_plasma_frequency_eV": 5.04, "resistivity_times_mean_free_path_along_best_axis_1e-16_ohm_m2": 11.0, "resistivity_times_mean_free_path_along_worst_axis_1e-16_ohm_m2": 21.7}, "ground_state": {"method": "r²SCAN", "program": "dft", "energy_above_hull_meV_per_atom": 156, "magnetic_order": "none"}, "notes_on_the_results": {"notes": ["The plasma frequency is 3.38 eV in the ab plane and 5.04 along c, with a root mean square of 4.01. On their own k-mesh, these sums have 0.43 states per eV and atom at the Fermi level.", "The resistivity times λ is 21.7 × 10⁻¹⁶ Ω m² in the ab plane and 11.0 along c, with a harmonic mean of 16.4."]}, "run_times": {"this_property": ["r²SCAN single point with band energies, 2 runs (8 atoms, 432 k-points): 31 s (bands at 64 k-points) and 45 s (bands at 154 k-points) on 4 vCPUs (Intel Xeon).", "r²SCAN single point with band energies, 12 runs (8 atoms, 432 k-points): from 15 s (bands at 980 k-points) to 77 s (bands at 1,729 k-points) on 16 vCPUs, summing to 7.0 min.", "BoltzTraP2, band interpolation and Boltzmann transport, 5 runs (8 atoms): from 6 s (6 bands, 64 irreducible k-points) to 39 s (7 bands, 1,960 irreducible k-points) on 4 vCPUs (AMD EPYC), summing to 77 s.", "BoltzTraP2, band interpolation and Boltzmann transport (8 atoms, 7 bands, 5,187 irreducible k-points): 3.6 min on 32 vCPUs (Intel Xeon).", "Together these used 4.0 vCPU-hours."]}}